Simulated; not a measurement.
{"formula": "LaCuO2", "space_group": "P6_3/mmc", "property": "electronic permittivity and Born charges", "method": {"name": "HSE06 perturbation theory, with the ions held, on the structure from r²SCAN", "program": "dft", "known_error": "In our tests of HSE06 on 19 crystals without moments, the electronic permittivity was typically 2% from the measured one, and at worst 35% too low."}, "notes": ["The indices and the reflectance, at normal incidence, hold well below the gap and above the vibrations, and the polarisability is by Clausius and Mossotti's relation. A single permittivity is a mean over directions, and the single index and the reflectance follow from the mean electronic permittivity. The principal indices are listed lowest first, and the birefringence is their spread.", "Tensors have x along a and y in the plane of a and b, and a Born tensor is that of the atom at its site's listed position, with a row for each direction of the field.", "The structure's stability wasn't tested in HSE06.", "The remaining notes are on the crystal's structure and ground state.", "r²SCAN binds monovalent Cu in oxides too weakly against divalent Cu and the metal, by about 0.1 eV for each Cu atom in our test against measurement. So it makes Cu₂O unstable against CuO and Cu, though the real one is stable.", "r²SCAN puts Cu's and Ag's filled d levels too high, so such a compound's gap is typically 0.8 to 1.5 eV too narrow, and can close."], "values": {"electronic_permittivity": 4.01, "refractive_index": 2.0, "principal_refractive_indices": [1.918, 2.042, 2.042], "birefringence": 0.125, "reflectance_below_the_gap": 0.111, "electronic_polarisability_Å3_per_formula_unit": 8.65, "electronic_permittivity_tensor": [[4.17, 0, 0], [0, 4.17, 0], [0, 0, 3.68]], "born_charges_e": [{"site": "La", "mean": 4.08, "tensor": [[4.54, 0, 0], [0, 4.54, 0], [0, 0, 3.16]]}, {"site": "Cu", "mean": 0.3, "tensor": [[-0.23, 0, 0], [0, -0.23, 0], [0, 0, 1.35]]}, {"site": "O", "mean": -2.19, "tensor": [[-2.15, 0, 0], [0, -2.15, 0], [0, 0, -2.26]]}]}, "structure": {"cell": {"a": 3.851, "c": 11.267}, "sites": [["La", "2a", 0, 0, 0], ["Cu", "2c", "1/3", "2/3", 0.25], ["O", "4f", "1/3", "2/3", 0.0907]], "relaxed_in": "r²SCAN", "starting_structure": "a calculated one from the Open Quantum Materials Database"}, "ground_state": {"method": "r²SCAN", "program": "dft", "energy_above_hull_meV_per_atom": 19, "magnetic_order": "none"}, "run_times": {"this_property": ["HSE06 single point (8 atoms, 50 k-points): 11 s on 16 vCPUs (AMD EPYC).", "HSE06 DFPT permittivity and Born charges with their ground state (8 atoms, 50 k-points): 2.1 min on 16 vCPUs (AMD EPYC).", "Together these used 37 vCPU-minutes."]}}